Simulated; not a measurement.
{"formula": "Ag(VO)2(PO4)2", "space_group": "P2_1/c", "property": "orbital make-up of the electronic states", "method": {"name": "r²SCAN+U (U = 1 eV on V), with Löwdin's projections of the states", "program": "our DFT code", "known_error": "In our tests on eleven compounds of Cr to Ni, VASP's U, which acts on other orbitals than our DFT code's, gave the d states 1 to 9 points more of the valence edge, in one made the lowest empty state another band's, and moved the d states' centre up by up to 0.4 eV and the anion's p down by up to 0.6 in the five where those were compared, while another choice of orbitals often changes a share by 10 to 60% of itself."}, "notes": ["Our DFT code projects the states on free atoms' orbitals, made orthogonal by Löwdin's method, and our own script averages over energy, so counts and shares are approximate.", "A shell's centre is the mean energy of the middle 80% of its filled states, over all its element's atoms, and its marks are the means around their 10% and 90% points. Its count includes its share of the bonds, so a formally empty shell has one too.", "What a shell has below the lowest energy that is counted, as in the 2s bands of N, O and F, is left out, so its count can be short.", "Energies are from the valence-band top, and states are counted down to −12 eV. A shell may have gaps between its marks, so its centre is a mean and needn't be a level. Weight in a distant band can pull a mark far out, and the centre too.", "The U lowers the filled states of the shell that it acts on and raises the empty ones, so these figures depend on its size.", "The shares of the highest filled and the lowest empty state are means over any states that are degenerate with them. Those within 0.3 eV can differ, since a flatter band nearby can outweigh that state.", "The rest of the states lies in shells that aren't named, such as most elements' outer s, or in no orbital, as between the atoms. Most metals' empty p shells aren't projected on, so their neighbours' counts and shares take in part of that weight.", "The remaining notes are on the crystal's structure and ground state.", "r²SCAN+U can choose the wrong magnetic order, or give one to a crystal that really has none.", "A U can give moments to a compound with one d electron that really has none, as it does the metal SrVO₃, and VO₂, whose ions really pair."], "caution": "The crystal's structure or ground state is in some doubt; see the notes after the results.", "structure": {"cell": {"a": 5.253, "b": 8.12, "c": 16.939, "beta": 92.33}, "sites": [["Ag", "4e", 0.0581, 0.2174, 0.1823], ["V", "4e", 0.1472, 0.6334, 0.5708], ["V", "4e", 0.4636, 0.0329, 0.3514], ["P", "4e", 0.3518, 0.0774, 0.8167], ["P", "4e", 0.3682, 0.235, 0.516], ["O", "4e", 0.1109, 0.0322, 0.8595], ["O", "4e", 0.138, 0.1462, 0.0124], ["O", "4e", 0.1859, 0.6887, 0.1101], ["O", "4e", 0.2298, 0.5764, 0.8203], ["O", "4e", 0.3219, 0.5055, 0.2344], ["O", "4e", 0.3414, 0.1104, 0.4469], ["O", "4e", 0.3473, 0.1359, 0.5937], ["O", "4e", 0.353, 0.2347, 0.3014], ["O", "4e", 0.3813, 0.6737, 0.4855], ["O", "4e", 0.4041, 0.5195, 0.6408]], "relaxed_in": "r²SCAN+U (U = 1 eV on V)", "starting_structure": "a measured one from the Crystallography Open Database"}, "values": {"filled_shells": {"Ag 4d": {"electrons_per_atom": 9.9, "centre_eV": -1.66, "lower_mark_eV": -3.6, "upper_mark_eV": -1.0}, "V 3d": {"electrons_per_atom": 2.9, "centre_eV": -4.28, "lower_mark_eV": -7.4, "upper_mark_eV": -0.5}, "P 3p": {"electrons_per_atom": 1.0, "centre_eV": -6.68, "lower_mark_eV": -7.8, "upper_mark_eV": -3.7}, "O 2p": {"electrons_per_atom": 4.9, "centre_eV": -4.33, "lower_mark_eV": -7.6, "upper_mark_eV": -2.0}}, "shares_within_0.3_eV_of_the_valence_band_top_percent": {"V 3d": 71, "O 2p": 24, "Ag 4d": 2, "P 3p": 1, "the rest": 2}, "shares_within_0.3_eV_of_the_conduction_band_bottom_percent": {"V 3d": 77, "O 2p": 18, "P 3p": 1, "Ag 4d": 1, "the rest": 3}, "shares_of_the_highest_filled_state_percent": {"V 3d": 68, "O 2p": 26, "Ag 4d": 3, "P 3p": 1, "the rest": 2}, "shares_of_the_lowest_empty_state_percent": {"V 3d": 80, "O 2p": 13, "P 3p": 2, "the rest": 4}}, "ground_state": {"method": "r²SCAN+U", "program": "our DFT code", "energy_above_hull_meV_per_atom": 0, "magnetic_order": "antiferromagnetic"}, "notes_on_the_results": {"notes": ["The remaining notes are on the crystal's structure and ground state.", "The electrons with a U may settle in several states, and this is the lowest that a search found in this cell."]}, "run_times": {"this_property": ["Our DFT code, r²SCAN+U single point with density of states (120 atoms, 48 k-points, 196-point k-mesh for the density of states, spin-polarised): 35 min on 32 vCPUs (AMD EPYC)."]}}